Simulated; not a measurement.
{"film": "amorphous HfAl₂O₅", "gas": "NH₃", "bond": "Al–O", "reaction": "Al–O + NH₃ → Al–NH₂ + H–O", "method": "Plane-wave PAW DFT in VASP 6.6.1, at Γ, in fixed periodic cells with one molecule and no spin. The learned potential PET-MAD, with D3(BJ), proposed paths from each bond's roomiest sides, chose the bonds that DFT repeats, and chose the optimiser's steps. r²SCAN+rVV10 converged every minimum and saddle on its own forces at 400 eV, and relaxed down both sides of each saddle. Vibrations, and the energies that an outcome or a doubt quotes, are also at those settings. The other energies are single points at those structures, at 600 eV and with harder PAW datasets for most non-metals, in r²SCAN+rVV10, r²SCAN, rev-vdW-DF2 and PBE0-D3(BJ), of which the last three may prefer other structures. The top and the products were also tried as a triplet and with opposed spins, in r²SCAN+rVV10.", "cells": "The film is modelled by 6 periodic cells, with no surface, which were chosen from 8 for a low energy and a wide gap. First the learned potential PET-MAD-S 1.6 quenched them from the melt at a median of about 70 K/ps, with springs to keep hot anions from pairing. r²SCAN, in an earlier build of our DFT code, then aged each by keeping whichever of over 100 local disturbances lowered it, and r²SCAN+rVV10 relaxed it to zero stress. This record uses 3 of them, with their atoms relaxed again in VASP.", "atoms_in_a_cell": {"Al": 28, "Hf": 14, "O": 70}, "check_against_measurements": "These reactions missed our check against the literature, which is thin, and covers only H₂O and H₂ at Si–O, Ge–O, Si–Si and Si–N. With zero-point energies, r²SCAN+rVV10's lowest energies of reaction were 0.5 to 1.6 eV under four measured enthalpies, in silica, a sodium silicate and amorphous silicon, with one sign right. That mean error of 1.1 eV, or 530% of their size, misses both our first mark of 35% and the looser 0.3 eV that replaced it. Looking afterwards, we found each measured value between our lowest and typical ones, so these quickly made cells' most strained bonds are probably weaker than those that such measurements see. Only two of three measured orders were right, as H₂ came out harder to free from silicon than from its nitride. Two barriers met their mark of 25% on average, which says little: H₂'s release from silicon was 36% too high, and SiO₂'s typical barrier for H₂O matched a value that a model only extrapolates from the growth of cracks.", "known_errors": "In 14 such reactions of small molecules, all four functionals put the top too low against CCSD(T), by 0.16 to 0.23 eV on average (12 to 18%). So their agreement doesn't bound the error, and a rate may be 10³ to 10⁴ times too high at 25 °C, though tunnelling would raise the true one. Their energies of reaction were 0.03 to 0.05 eV off (4 to 8%). At 26 bonds in films, none of them a sulphide or selenide, our second DFT code agreed in r²SCAN+rVV10 to about 0.01 eV (1 to 2%). So did a 2×2×2 mesh, but for In₂O₃ and silicon's Si–Si, where it was 0.05 to 0.08 eV higher (3 to 13%). The search can miss the molecule's lowest pose near a bond, which leaves a barrier too low. The rest is by the learned potential. In a cell twice as wide, tops moved by 0.05 eV on average (3%) and products by 0.08 eV (13%), mostly down. The choice of random bonds leaves a typical value unsure by about 0.2 eV (11% of a top, and 27% of an energy of reaction), and a lowest value depends on these cells' few most strained bonds. The search is less sure in a film with a metal. In three of six such cases, twice the effort found a top or products 0.3 to 0.4 eV lower (about half the lowest values' mean size). It moved medians by up to 0.4 eV (45% of their mean size) for H₂O, and by up to 1.9 eV (160%) for HBr in Al₂O₃, so a large molecule's typical values in a dense film mean little.", "definitions": "The molecule H–Y splits across one of the film's bonds M–X, to give M–Y and X–H. Here M is Al, X is O, and Y is the molecule's N. At a metal, Y usually ends among several cations, of which M is only one and needn't be the nearest, so a film's different bonds can give much the same products. Energies over the free gas include the strain of making room in a cell of fixed volume, which a surface would spare, and which can outweigh the bonds' own energies in a dense film or for a large molecule. The molecule reacts alone, inside the film. A second molecule, a surface, a charge or a radical can lower the barrier greatly. Other reactions, as where H goes to an atom that isn't bonded to M, weren't searched, and may be easier or end lower. These products too may lie lower once they have moved further apart. The top is the path's highest saddle, and the barrier counts from the lowest minimum found before it, which is usually the intact molecule near the bond or bound to M. Its way through the film to that minimum isn't included, and may be the slower step. The potential also proposed other forms of the molecule and of the products near the path's two ends, and the ways between those and the path weren't followed. The energy of reaction is that of the products' lowest form found. Where the film relaxed lower once the gas was taken away, energies count from that. Rates are for one bond, by harmonic transition-state theory, with no tunnelling or back reaction. Only the molecule, M, X and X's own H vibrate, none more softly than 60 cm⁻¹. A prefactor goes with the barrier as given, and so holds the zero-point term. The rate at 1 bar is the rate once there times the chance that a molecule is there, in equilibrium with an ideal gas, and free energies have each gas at 1 bar. The film needn't last at these temperatures.", "search": "The cells have 397 such bonds. The potential searched 24 at random, and 24 more whose tops or products were their cell's lowest in a quicker look at the rest. At the random ones it found a saddle at 16, products that didn't last at 5, the molecule falling apart once it was put there at 1, the molecule splitting at another bond first at 1 and no path at 1. Those counts aren't DFT's. At each bond with a barrier the potential then tried eight more poses of the intact molecule, and any in which the film had moved far or settled was passed over. DFT relaxed the lowest if it looked likely to add at least 0.08 eV and a tenth to the barrier, beyond any lasting change of the film at the path's start. ", "summary_eV": {"the lowest top over the free gas": {"r²SCAN+rVV10": 0.57, "r²SCAN": 0.89, "rev-vdW-DF2": 0.89, "PBE0-D3(BJ)": 0.53, "note": "With the gas taken from the path's start, the film relaxes to a form 0.36 eV over its first, so energies over the bare film may be too high by as much, and the barrier off by as much."}, "the barrier at the bond with the lowest top": {"r²SCAN+rVV10": 0.32, "r²SCAN": 0.32, "rev-vdW-DF2": 0.32, "PBE0-D3(BJ)": 0.35, "note": "With the gas taken from the path's start, the film relaxes to a form 0.36 eV over its first, so energies over the bare film may be too high by as much, and the barrier off by as much."}, "the lowest energy of reaction": {"r²SCAN+rVV10": -0.12, "r²SCAN": 0.2, "rev-vdW-DF2": 0.19, "PBE0-D3(BJ)": -0.17, "note": "With the gas taken from the path's start, the film relaxes to a form 0.36 eV over its first, so energies over the bare film may be too high by as much, and the barrier off by as much."}, "a typical top over the free gas": {"r²SCAN+rVV10": 2.68, "r²SCAN": 3.0, "rev-vdW-DF2": 2.96, "PBE0-D3(BJ)": 2.54, "note": "It's over 3 bonds. M and X stay bonded at 2 of them. A doubt at one of them: The path's own end is only 0.15 eV under its top, so the way on to the products' lowest form may pass higher."}, "a typical barrier": {"note": "None is given at a metal, where it would mostly measure dragging a bound molecule from another cation to a crowded bond."}, "a typical energy of reaction": {"r²SCAN+rVV10": 1.56, "r²SCAN": 1.88, "rev-vdW-DF2": 1.9, "PBE0-D3(BJ)": 1.39, "note": "It's over 3 bonds. M and X stay bonded at 2 of them."}}, "methods_agree_on": {"the sign of the lowest energy of reaction": false, "the sign of a typical energy of reaction": true, "the order of the bonds' tops": true, "the order of their energies of reaction": true}, "bonds": [{"cell": 1, "atoms_M_and_X": [25, 92], "chosen_for": "being typical", "outcome": "The path has one saddle. The molecule rests on another atom than M, and the barrier includes its move from there, where it may split more easily. The products' lowest form is 0.76 eV under the path's own end. M and X stay bonded in the products.", "over_the_free_gas_and_the_bare_film_eV": {"before the top": {"r²SCAN+rVV10": 1.31, "r²SCAN": 1.64, "rev-vdW-DF2": 1.64, "PBE0-D3(BJ)": 1.2}, "top": {"r²SCAN+rVV10": 2.87, "r²SCAN": 3.19, "rev-vdW-DF2": 3.14, "PBE0-D3(BJ)": 2.77}, "products": {"r²SCAN+rVV10": 1.5, "r²SCAN": 1.84, "rev-vdW-DF2": 1.8, "PBE0-D3(BJ)": 1.44}}, "barrier_eV": {"r²SCAN+rVV10": 1.55, "r²SCAN": 1.55, "rev-vdW-DF2": 1.5, "PBE0-D3(BJ)": 1.57}, "r²SCAN+rVV10": {"zero-point_energies_to_add_eV": {"before the top": 0.2, "top": 0.06, "products": 0.16}, "top's_imaginary_wavenumber_with_the_rest_of_the_film_held_per_cm": 257, "bare_film": {"M's_neighbours_Å": "O 1.82, O 1.82, O 1.85, O 1.86, O 2.22", "X's_neighbours_Å": "Al 1.73, Al 1.80, Al 1.82", "angles_at_X_from_M_degrees": [98, 132], "distances_Å": {"M–X": 1.82}, "Bader_charges": {"M": 2.52, "X": -1.66}, "gap_at_Γ_eV": {"r²SCAN+rVV10": 4.63, "PBE0-D3(BJ)": 6.57}}, "before the top": {"distances_Å": {"M–X": 1.83, "M–Y": 2.61, "Y–H": 1.02, "X–H": 3.03}, "Bader_charges": {"M": 2.5, "X": -1.65, "Y": -1.35, "H": 0.45}, "Y's_neighbours_Å": "H 1.02, H 1.02, H 1.03, Hf 2.17", "other_bonds_changed": {"made": {"Hf–N(Y)": 1}, "parted": {"Al(M)–O": 1}}, "gap_at_Γ_eV": {"r²SCAN+rVV10": 4.41, "PBE0-D3(BJ)": 6.32}}, "top": {"distances_Å": {"M–X": 1.98, "M–Y": 2.16, "Y–H": 1.22, "X–H": 1.21}, "Bader_charges": {"M": 2.51, "X": -1.57, "Y": -1.5, "H": 0.54}, "other_bonds_changed": {"made": {"Hf–N(Y)": 1}, "parted": {"Al(M)–O": 1}}, "gap_at_Γ_eV": {"r²SCAN+rVV10": 4.49, "PBE0-D3(BJ)": 6.39}}, "products": {"distances_Å": {"M–X": 1.97, "M–Y": 1.92, "Y–H": 2.36, "X–H": 0.98}, "Bader_charges": {"M": 2.5, "X": -1.51, "Y": -1.48, "H": 0.64}, "Y's_neighbours_Å": "H 1.02, H 1.03, Al 1.92, Hf 2.18", "other_bonds_changed": {"made": {"Al–O": 1, "Hf–N(Y)": 1}, "parted": {"Al–O": 5, "Al(M)–O": 1}}, "gap_at_Γ_eV": {"r²SCAN+rVV10": 3.88, "PBE0-D3(BJ)": 5.76}}, "atoms_about_M_at_the_top_Å": "Al(M) 0.00 0.00 0.00; O 0.44 1.02 -1.39; O 1.57 -0.73 0.55; O -0.69 1.43 0.89; H(H) -0.56 -1.75 0.44; O(X) -0.72 -1.13 1.47; N(Y) -0.19 -2.04 -0.68; H 0.77 -2.37 -0.59; O -2.09 -0.85 -1.52; Al 0.95 -1.68 2.01; H -0.82 -2.82 -0.39; O 1.24 -0.27 3.10; Al -2.40 -1.39 1.98; O -2.95 0.31 2.04; O 0.70 -3.53 1.45; O -3.09 -2.37 0.66; O 0.84 -2.35 -3.07; Hf -0.98 -2.83 -2.59; Al 0.59 -4.49 -0.02; O 1.99 -4.02 -1.01; O -0.98 -4.43 -0.90; O -2.21 -2.42 3.38", "rates": {"25 °C": {"log10_prefactor_per_s": 15.1, "log10_rate_once_there_per_s": -11.2, "log10_rate_at_1_bar_per_s": -44.9, "its_range_over_the_methods": [-50.3, -43.3], "free_energy_of_reaction_eV": 2.14}, "400 °C": {"log10_prefactor_per_s": 13.9, "log10_rate_once_there_per_s": 2.2, "log10_rate_at_1_bar_per_s": -17.8, "its_range_over_the_methods": [-20.2, -17.1], "free_energy_of_reaction_eV": 2.81}, "900 °C": {"log10_prefactor_per_s": 13.5, "log10_rate_once_there_per_s": 6.8, "log10_rate_at_1_bar_per_s": -8.5, "its_range_over_the_methods": [-9.8, -8.1], "free_energy_of_reaction_eV": 3.66}}}}, {"cell": 2, "atoms_M_and_X": [14, 110], "chosen_for": "being typical", "outcome": "The path has one saddle. The barrier counts from another minimum of the molecule's, which lies 0.12 eV under the path's start. The molecule rests on another atom than M, and the barrier includes its move from there, where it may split more easily. With the rest of the film held, the reacting atoms have no unstable vibration at the top, so their softest stands in for it, and any rate is rougher. The products' lowest form is 0.29 eV under the path's own end.", "over_the_free_gas_and_the_bare_film_eV": {"before the top": {"r²SCAN+rVV10": 0.6, "r²SCAN": 0.93, "rev-vdW-DF2": 0.84, "PBE0-D3(BJ)": 0.48}, "top": {"r²SCAN+rVV10": 2.56, "r²SCAN": 2.89, "rev-vdW-DF2": 2.81, "PBE0-D3(BJ)": 2.43}, "products": {"r²SCAN+rVV10": 1.68, "r²SCAN": 1.98, "rev-vdW-DF2": 2.08, "PBE0-D3(BJ)": 1.46}}, "barrier_eV": {"r²SCAN+rVV10": 1.96, "r²SCAN": 1.96, "rev-vdW-DF2": 1.97, "PBE0-D3(BJ)": 1.95}, "r²SCAN+rVV10": {"zero-point_energies_to_add_eV": {"before the top": 0.16, "top": 0.12, "products": 0.1}, "bare_film": {"M's_neighbours_Å": "O 1.80, O 1.85, O 1.88, O 1.88, O 1.95", "X's_neighbours_Å": "Al 1.83, Al 1.85, Al 1.87", "angles_at_X_from_M_degrees": [100, 131], "distances_Å": {"M–X": 1.85}, "Bader_charges": {"M": 2.5, "X": -1.66}, "gap_at_Γ_eV": {"r²SCAN+rVV10": 4.72, "PBE0-D3(BJ)": 6.58}}, "before the top": {"distances_Å": {"M–X": 1.86, "M–Y": 3.99, "Y–H": 1.02, "X–H": 3.11}, "Bader_charges": {"M": 2.5, "X": -1.66, "Y": -1.42, "H": 0.44}, "Y's_neighbours_Å": "H 1.02, H 1.02, H 1.03, Al 1.96", "other_bonds_changed": {"made": {"Al–N(Y)": 1}}, "gap_at_Γ_eV": {"r²SCAN+rVV10": 4.54, "PBE0-D3(BJ)": 6.43}}, "top": {"distances_Å": {"M–X": 2.26, "M–Y": 2.27, "Y–H": 1.84, "X–H": 0.97}, "Bader_charges": {"M": 2.5, "X": -1.53, "Y": -1.54, "H": 0.65}, "other_bonds_changed": {"made": {"Al–O": 3, "Hf–O": 1, "Hf–N(Y)": 1}, "parted": {"Al–O": 1, "Hf–O": 1}}, "gap_at_Γ_eV": {"r²SCAN+rVV10": 4.23, "PBE0-D3(BJ)": 6.04}}, "products": {"distances_Å": {"M–X": 3.33, "M–Y": 1.95, "Y–H": 2.96, "X–H": 1.19}, "Bader_charges": {"M": 2.49, "X": -1.56, "Y": -1.6, "H": 0.66}, "Y's_neighbours_Å": "H 1.02, H 1.02, Al 1.95, Hf 2.14", "other_bonds_changed": {"made": {"Al–O": 4, "Hf–O": 1, "Hf–N(Y)": 1}, "parted": {"Al–O": 3, "Hf–O": 2}}, "gap_at_Γ_eV": {"r²SCAN+rVV10": 4.59, "PBE0-D3(BJ)": 6.47}}, "atoms_about_M_at_the_top_Å": "Al(M) 0.00 0.00 0.00; O -1.61 0.78 -0.24; O 0.43 -0.82 1.60; O 0.78 1.49 0.86; O -0.83 -1.89 -0.18; O(X) 0.30 -0.70 -2.13; N(Y) 2.01 0.47 -0.95; H 2.29 1.19 -0.30; H(H) 1.27 -0.68 -2.20; H 1.71 1.03 -1.76; Al 1.36 0.61 2.36; Al -0.20 -2.47 1.57; Al -0.04 -2.45 -1.84; O 1.67 -2.53 -0.89; O 2.88 -0.08 1.41; Hf 3.19 -1.21 -0.40; Al -0.11 0.42 -3.51; O -1.87 0.23 -3.00; O 0.61 1.95 -2.95; O -1.33 -2.37 -3.19; O 1.70 -0.32 -4.21; O 4.11 -0.39 -2.57; Al 3.19 0.58 -3.84", "rates": {"25 °C": {"log10_prefactor_per_s": 13.3, "log10_rate_once_there_per_s": -19.9, "log10_rate_at_1_bar_per_s": -40.6, "its_range_over_the_methods": [-46.2, -38.3], "free_energy_of_reaction_eV": 2.26}, "400 °C": {"log10_prefactor_per_s": 13.0, "log10_rate_once_there_per_s": -1.7, "log10_rate_at_1_bar_per_s": -15.7, "its_range_over_the_methods": [-18.1, -14.7], "free_energy_of_reaction_eV": 2.95}, "900 °C": {"log10_prefactor_per_s": 13.0, "log10_rate_once_there_per_s": 4.5, "log10_rate_at_1_bar_per_s": -7.0, "its_range_over_the_methods": [-8.4, -6.4], "free_energy_of_reaction_eV": 3.84}}}}, {"cell": 2, "atoms_M_and_X": [19, 56], "chosen_for": "a low top", "outcome": "The path has one saddle. The barrier counts from another minimum of the molecule's, which lies 0.02 eV under the path's start. The molecule rests on another atom than M, and the barrier includes its move from there, where it may split more easily. The products' lowest form is 0.09 eV under the path's own end.", "over_the_free_gas_and_the_bare_film_eV": {"before the top": {"r²SCAN+rVV10": 0.25, "r²SCAN": 0.57, "rev-vdW-DF2": 0.57, "PBE0-D3(BJ)": 0.17}, "top": {"r²SCAN+rVV10": 0.57, "r²SCAN": 0.89, "rev-vdW-DF2": 0.89, "PBE0-D3(BJ)": 0.53}, "products": {"r²SCAN+rVV10": -0.12, "r²SCAN": 0.2, "rev-vdW-DF2": 0.19, "PBE0-D3(BJ)": -0.17}}, "barrier_eV": {"r²SCAN+rVV10": 0.32, "r²SCAN": 0.32, "rev-vdW-DF2": 0.32, "PBE0-D3(BJ)": 0.35}, "r²SCAN+rVV10": {"zero-point_energies_to_add_eV": {"before the top": 0.17, "top": 0.01, "products": 0.14}, "top's_imaginary_wavenumber_with_the_rest_of_the_film_held_per_cm": 791, "bare_film": {"M's_neighbours_Å": "O 1.76, O 1.80, O 1.80, O 1.83", "X's_neighbours_Å": "Al 1.80, Al 1.88, Al 1.89", "angles_at_X_from_M_degrees": [120, 131], "distances_Å": {"M–X": 1.8}, "Bader_charges": {"M": 2.5, "X": -1.67}, "gap_at_Γ_eV": {"r²SCAN+rVV10": 4.72, "PBE0-D3(BJ)": 6.58}}, "before the top": {"distances_Å": {"M–X": 3.23, "M–Y": 2.97, "Y–H": 1.02, "X–H": 3.33}, "Bader_charges": {"M": 2.48, "X": -1.65, "Y": -1.4, "H": 0.43}, "Y's_neighbours_Å": "H 1.02, H 1.03, H 1.04, Al 2.00", "other_bonds_changed": {"made": {"Al–O(X)": 1, "Al–O": 1, "Al(M)–O": 1, "Al–N(Y)": 1}, "parted": {"Al–O": 2}}, "gap_at_Γ_eV": {"r²SCAN+rVV10": 4.79, "PBE0-D3(BJ)": 6.67}}, "top": {"distances_Å": {"M–X": 3.11, "M–Y": 2.54, "Y–H": 1.32, "X–H": 1.21}, "Bader_charges": {"M": 2.49, "X": -1.56, "Y": -1.52, "H": 0.56}, "other_bonds_changed": {"made": {"Al(M)–O": 1, "Al–N(Y)": 1}, "parted": {"Al–O": 1}}, "gap_at_Γ_eV": {"r²SCAN+rVV10": 4.81, "PBE0-D3(BJ)": 6.67}}, "products": {"distances_Å": {"M–X": 3.38, "M–Y": 1.96, "Y–H": 3.53, "X–H": 0.98}, "Bader_charges": {"M": 2.49, "X": -1.51, "Y": -1.65, "H": 0.64}, "Y's_neighbours_Å": "H 1.01, H 1.02, Al 1.96, Al 1.98", "other_bonds_changed": {"made": {"Al(M)–O": 1, "Al–N(Y)": 1}, "parted": {"Al–O": 1}}, "gap_at_Γ_eV": {"r²SCAN+rVV10": 4.93, "PBE0-D3(BJ)": 6.8}}, "atoms_about_M_at_the_top_Å": "Al(M) 0.00 0.00 0.00; O 1.39 1.06 0.00; O -1.48 -0.39 -0.90; O -0.09 -1.29 1.21; O -0.88 1.06 1.26; H(H) 1.60 -1.51 -0.93; N(Y) 0.55 -1.86 -1.65; H 0.39 -1.12 -2.34; Al 0.55 2.28 1.29; Al -1.35 -0.15 2.48; Al -2.49 -1.34 0.15; O -0.10 0.87 -2.87; O(X) 2.68 -1.54 -0.38; Al 3.22 1.15 -0.39; H 1.20 -2.44 -2.19; Al -0.72 -3.29 -1.14; Al 3.32 -1.33 1.28; O 3.63 0.46 1.32; O 0.76 -3.91 -0.21; O 2.44 -0.66 -3.31; O -1.83 -2.76 -2.54; O 2.58 -3.13 1.54; Al 2.61 -3.46 -0.36; O 2.71 -3.45 -2.34; Al 3.46 -2.06 -3.20; O 4.36 -3.63 0.05", "rates": {"25 °C": {"log10_prefactor_per_s": 15.4, "log10_rate_once_there_per_s": 10.0, "log10_rate_at_1_bar_per_s": -5.1, "its_range_over_the_methods": [-10.6, -4.4], "free_energy_of_reaction_eV": 0.49}, "400 °C": {"log10_prefactor_per_s": 14.1, "log10_rate_once_there_per_s": 11.7, "log10_rate_at_1_bar_per_s": 0.0, "its_range_over_the_methods": [-2.4, 0.4], "free_energy_of_reaction_eV": 1.15}, "900 °C": {"log10_prefactor_per_s": 13.8, "log10_rate_once_there_per_s": 12.4, "log10_rate_at_1_bar_per_s": 2.0, "its_range_over_the_methods": [0.6, 2.2], "free_energy_of_reaction_eV": 1.99}}}, "doubts": ["Some of these results are doubtful; see the notes after them."], "notes_on_the_results": {"doubts": ["With the gas taken from the path's start, the film relaxes to a form 0.36 eV over its first, so energies over the bare film may be too high by as much, and the barrier off by as much."]}}, {"cell": 2, "atoms_M_and_X": [19, 72], "chosen_for": "a low top and low products", "outcome": "The path has one saddle. The barrier counts from another minimum of the molecule's, which lies 0.33 eV under the path's start. That minimum was found close by in another search, which may not be among these runs. The molecule rests on another atom than M, and the barrier includes its move from there, where it may split more easily. The products' lowest form is 1.07 eV under the path's own end.", "over_the_free_gas_and_the_bare_film_eV": {"before the top": {"r²SCAN+rVV10": 0.25, "r²SCAN": 0.57, "rev-vdW-DF2": 0.57, "PBE0-D3(BJ)": 0.17}, "top": {"r²SCAN+rVV10": 1.25, "r²SCAN": 1.56, "rev-vdW-DF2": 1.64, "PBE0-D3(BJ)": 1.11}, "products": {"r²SCAN+rVV10": -0.12, "r²SCAN": 0.21, "rev-vdW-DF2": 0.16, "PBE0-D3(BJ)": -0.2}}, "barrier_eV": {"r²SCAN+rVV10": 1.0, "r²SCAN": 0.99, "rev-vdW-DF2": 1.07, "PBE0-D3(BJ)": 0.94}, "r²SCAN+rVV10": {"zero-point_energies_to_add_eV": {"before the top": 0.19, "top": 0.04, "products": 0.14}, "top's_imaginary_wavenumber_with_the_rest_of_the_film_held_per_cm": 415, "bare_film": {"M's_neighbours_Å": "O 1.76, O 1.80, O 1.80, O 1.83", "X's_neighbours_Å": "Al 1.82, Al 1.83, Hf 2.12", "angles_at_X_from_M_degrees": [109, 132], "distances_Å": {"M–X": 1.83}, "Bader_charges": {"M": 2.5, "X": -1.57}, "gap_at_Γ_eV": {"r²SCAN+rVV10": 4.72, "PBE0-D3(BJ)": 6.58}}, "before the top": {"distances_Å": {"M–X": 1.76, "M–Y": 2.97, "Y–H": 1.02, "X–H": 2.57}, "Bader_charges": {"M": 2.48, "X": -1.58, "Y": -1.4, "H": 0.43}, "Y's_neighbours_Å": "H 1.02, H 1.03, H 1.04, Al 2.00", "other_bonds_changed": {"made": {"Al–O": 2, "Al(M)–O": 1, "Al–N(Y)": 1}, "parted": {"Al–O": 2, "Al(M)–O": 1}}, "gap_at_Γ_eV": {"r²SCAN+rVV10": 4.79, "PBE0-D3(BJ)": 6.67}}, "top": {"distances_Å": {"M–X": 2.73, "M–Y": 1.88, "Y–H": 1.22, "X–H": 1.21}, "Bader_charges": {"M": 2.47, "X": -1.43, "Y": -1.62, "H": 0.56}, "other_bonds_changed": {"parted": {"Al–O": 1}}, "gap_at_Γ_eV": {"r²SCAN+rVV10": 4.87, "PBE0-D3(BJ)": 6.73}}, "products": {"distances_Å": {"M–X": 2.39, "M–Y": 1.9, "Y–H": 3.34, "X–H": 1.02}, "Bader_charges": {"M": 2.48, "X": -1.48, "Y": -1.66, "H": 0.67}, "Y's_neighbours_Å": "H 1.02, H 1.03, Al 1.90, Al 1.94", "other_bonds_changed": {"made": {"Al–N(Y)": 1}, "parted": {"Al–O": 1}}, "gap_at_Γ_eV": {"r²SCAN+rVV10": 4.89, "PBE0-D3(BJ)": 6.75}}, "atoms_about_M_at_the_top_Å": "Al(M) 0.00 0.00 0.00; O 0.50 1.67 0.17; O -0.98 -0.63 1.32; O 1.61 -0.76 -0.02; N(Y) -0.57 -0.89 -1.56; H(H) -1.70 -0.57 -1.23; H -0.35 -0.32 -2.38; H -0.01 -1.73 -1.75; O(X) -2.57 0.19 -0.89; Al 2.39 -0.59 1.57; O -1.99 1.83 1.50; O -0.34 -3.15 -0.17; O 1.41 0.14 -3.08; O -1.09 1.79 -2.72; Al -1.96 -2.82 -0.93; Al -3.50 -0.57 0.35; O -2.94 -2.24 0.40; O 1.61 -2.64 -2.09; Hf -2.79 0.84 -2.81; O -2.87 -2.25 -2.34; O -1.79 -0.54 -4.25; O -4.49 1.66 -1.85; O -5.08 -0.74 -0.37", "rates": {"25 °C": {"log10_prefactor_per_s": 15.2, "log10_rate_once_there_per_s": -1.8, "log10_rate_at_1_bar_per_s": -17.2, "its_range_over_the_methods": [-23.7, -14.7], "free_energy_of_reaction_eV": 0.5}, "400 °C": {"log10_prefactor_per_s": 14.0, "log10_rate_once_there_per_s": 6.5, "log10_rate_at_1_bar_per_s": -5.4, "its_range_over_the_methods": [-8.3, -4.3], "free_energy_of_reaction_eV": 1.19}, "900 °C": {"log10_prefactor_per_s": 13.6, "log10_rate_once_there_per_s": 9.3, "log10_rate_at_1_bar_per_s": -1.2, "its_range_over_the_methods": [-2.9, -0.6], "free_energy_of_reaction_eV": 2.08}}}}, {"cell": 3, "atoms_M_and_X": [21, 66], "chosen_for": "being typical", "outcome": "The path has one saddle. The barrier counts from another minimum of the molecule's, which lies 0.56 eV under the path's start. The molecule rests on another atom than M, and the barrier includes its move from there, where it may split more easily. With the rest of the film held, the reacting atoms have no unstable vibration at the top, so their softest stands in for it, and any rate is rougher. The products' lowest form is 0.99 eV under the path's own end. M and X stay bonded in the products.", "over_the_free_gas_and_the_bare_film_eV": {"before the top": {"r²SCAN+rVV10": 0.04, "r²SCAN": 0.38, "rev-vdW-DF2": 0.34, "PBE0-D3(BJ)": -0.1}, "top": {"r²SCAN+rVV10": 2.61, "r²SCAN": 2.94, "rev-vdW-DF2": 2.93, "PBE0-D3(BJ)": 2.42}, "products": {"r²SCAN+rVV10": 1.5, "r²SCAN": 1.83, "rev-vdW-DF2": 1.83, "PBE0-D3(BJ)": 1.28}}, "barrier_eV": {"r²SCAN+rVV10": 2.58, "r²SCAN": 2.56, "rev-vdW-DF2": 2.59, "PBE0-D3(BJ)": 2.52}, "r²SCAN+rVV10": {"zero-point_energies_to_add_eV": {"before the top": 0.18, "top": 0.07, "products": 0.14}, "bare_film": {"M's_neighbours_Å": "O 1.75, O 1.76, O 1.79, O 1.84", "X's_neighbours_Å": "Al 1.79, Hf 2.04, Hf 2.22", "angles_at_X_from_M_degrees": [120, 128], "distances_Å": {"M–X": 1.79}, "Bader_charges": {"M": 2.49, "X": -1.43}, "gap_at_Γ_eV": {"r²SCAN+rVV10": 4.47, "PBE0-D3(BJ)": 6.43}}, "before the top": {"distances_Å": {"M–X": 1.79, "M–Y": 3.02, "Y–H": 1.02, "X–H": 3.67}, "Bader_charges": {"M": 2.5, "X": -1.45, "Y": -1.38, "H": 0.46}, "Y's_neighbours_Å": "H 1.02, H 1.02, H 1.04, Hf 2.25", "other_bonds_changed": {"made": {"Hf–N(Y)": 1}, "parted": {"Al–O": 1}}, "gap_at_Γ_eV": {"r²SCAN+rVV10": 4.43, "PBE0-D3(BJ)": 6.38}}, "top": {"distances_Å": {"M–X": 1.95, "M–Y": 2.09, "Y–H": 1.64, "X–H": 1.0}, "Bader_charges": {"M": 2.5, "X": -1.39, "Y": -1.53, "H": 0.6}, "other_bonds_changed": {"made": {"Hf–N(Y)": 1}, "parted": {"Al–O": 1}}, "gap_at_Γ_eV": {"r²SCAN+rVV10": 4.29, "PBE0-D3(BJ)": 6.14}}, "products": {"distances_Å": {"M–X": 1.91, "M–Y": 2.03, "Y–H": 3.39, "X–H": 1.01}, "Bader_charges": {"M": 2.5, "X": -1.42, "Y": -1.53, "H": 0.63}, "Y's_neighbours_Å": "H 1.02, H 1.02, Al 2.03, Hf 2.23, Al 2.49", "other_bonds_changed": {"made": {"Hf–N(Y)": 1}, "parted": {"Al–O": 1}}, "gap_at_Γ_eV": {"r²SCAN+rVV10": 4.42, "PBE0-D3(BJ)": 6.33}}, "atoms_about_M_at_the_top_Å": "Al(M) 0.00 0.00 0.00; O 1.08 0.00 -1.42; O -1.11 -1.32 -0.56; O 0.03 -0.14 1.86; O(X) -1.31 1.34 -0.52; H(H) -0.45 1.81 -0.71; N(Y) 0.90 1.87 0.23; H 1.53 1.91 -0.57; H 1.44 2.13 1.04; O -1.26 0.10 -2.83; Hf -1.13 2.89 1.19; O -2.25 1.44 2.05; Al -3.52 0.60 1.05; O 0.21 2.84 2.50; Hf -2.13 2.32 -2.27; O -0.27 3.07 -2.66; O -1.50 3.89 -0.69; Al 0.28 4.16 -1.33; O -3.72 2.33 0.22; O 2.05 3.79 -1.52; O 0.78 4.68 0.33", "rates": {"25 °C": {"log10_prefactor_per_s": 14.6, "log10_rate_once_there_per_s": -29.0, "log10_rate_at_1_bar_per_s": -40.6, "its_range_over_the_methods": [-46.1, -37.3], "free_energy_of_reaction_eV": 2.11}, "400 °C": {"log10_prefactor_per_s": 13.9, "log10_rate_once_there_per_s": -5.3, "log10_rate_at_1_bar_per_s": -15.6, "its_range_over_the_methods": [-18.0, -14.1], "free_energy_of_reaction_eV": 2.78}, "900 °C": {"log10_prefactor_per_s": 13.8, "log10_rate_once_there_per_s": 2.7, "log10_rate_at_1_bar_per_s": -6.8, "its_range_over_the_methods": [-8.2, -6.0], "free_energy_of_reaction_eV": 3.64}}}, "doubts": ["Some of these results are doubtful; see the notes after them."], "notes_on_the_results": {"doubts": ["The path's own end is only 0.15 eV under its top, so the way on to the products' lowest form may pass higher."]}}], "run_times": ["r²SCAN+rVV10 relaxation of the film alone, in VASP, 3 runs (112 atoms): 220 to 332 s each on 16 vCPUs (AMD EPYC).", "a search for the reaction's paths with the learned potential PET-MAD and D3(BJ), 3 runs (116 atoms): 6,413 to 7,750 s each on 8 vCPUs (AMD EPYC).", "r²SCAN+rVV10 search for the saddle and its two sides, in VASP, with the learned potential PET-MAD choosing the steps, 5 runs (116 atoms): 1,228 to 3,115 s each on 16 vCPUs (AMD EPYC, Intel Xeon).", "r²SCAN+rVV10 relaxation of the products, in VASP, with the learned potential PET-MAD choosing the steps, 5 runs (116 atoms): 206 to 300 s each on 16 vCPUs (AMD EPYC, Intel Xeon).", "r²SCAN+rVV10 relaxation of the film once the gas is taken out, in VASP, with the learned potential PET-MAD choosing the steps, 5 runs (112 atoms): 505 to 721 s each on 16 vCPUs (AMD EPYC).", "a search for the molecule's other poses with the learned potential PET-MAD and D3(BJ), 5 runs (116 atoms): 100 to 183 s each on 4 vCPUs (AMD EPYC).", "single points in r²SCAN+rVV10, then rev-vdW-DF2, then r²SCAN, then PBE0-D3(BJ), in VASP, 18 runs (4 to 116 atoms): 165 to 2,627 s each on 16 vCPUs (AMD EPYC, Intel Xeon).", "r²SCAN+rVV10 vibrations of the reacting atoms, by finite differences, in VASP, 20 runs (112 to 116 atoms): 527 to 3,258 s each on 16 vCPUs (AMD EPYC, Intel Xeon).", "r²SCAN+rVV10 single points with no spin, opposed spins and as a triplet, in VASP, 10 runs (116 atoms): 794 to 1,406 s each on 16 vCPUs (AMD EPYC, Intel Xeon).", "r²SCAN+rVV10 relaxation of the intact molecule, in VASP, with the learned potential PET-MAD choosing the steps (116 atoms): 102 s on 16 vCPUs (AMD EPYC).", "r²SCAN+rVV10 relaxation and vibrations of the free gas, in VASP (4 atoms): 650 s on 16 vCPUs (Intel Xeon)."]}